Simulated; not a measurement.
{"material": "amorphous SiO₂/largely crystalline HfO₂ with an oxide layer of Zr", "family": "dipole layers between amorphous silica and largely crystalline hafnia", "design": {"dopant": "Zr", "codopant": null, "share": 50}, "added_cations_1e14_per_cm2": {"Zr": 7.26}, "method": "Learned potentials made this structure. NEP89 quenched the two films, and PET-MAD relaxed them, and then, with every mass set to 25 u, melted the middle of the stack at 5000 K, held it at 3200 K for 4.5 ps, cooled it to 1400 K in 9 ps and then to 100 K, and relaxed it. r²SCAN at 500 eV (PAW, Γ point, dipole correction) then relaxed it for up to 12 steps, towards 0.12 eV/Å. Atoms tagged 0 stayed where the potentials put them, and those tagged 2 moved as one body. The undoped stacks' and crystalline oxides' values were calculated beforehand in the DFT code, with the same PAW files. A threshold shift is the vacuum step of a blank, which is the same stack with a layer of HfO₂, less this stack's.", "check_against_measurements": "This method missed its check: for six elements, differences between mean shifts were 0.32 V off, where 0.25 was allowed and predicting no change gives 0.44. That supports a large change's direction, and not its size. The other quantities are unchecked. No measured shift was compared for Zr.", "limits": "There is no silicon channel, gate metal or fixed charge, and the layer was put at the interface by hand. The potentials have no explicit long-range electrostatics. PET-MAD's energies favour large dipoles more than r²SCAN's do, so it probably exaggerates differences between layers. The slab's free faces can set its gap. The melt's height is fixed by an assumed volume for each oxide, which the added thickness mostly repeats.", "note": "This is one small glass. Its step scatters from glass to glass by 0.6 to 1.2 V, depending on the layer, so only the mean of many is a prediction. A state's shares are as the DFT code divides it among the atoms, and another division would give other shares.", "zero_of_the_shifts": "The blank only adds HfO₂ to HfO₂, which should shift nothing, yet its vacuum step lies 0.26 ± 0.05 V from that of the stack with no layer, for an unknown cause. So the zero of these shifts is unsure by about that much, and those from the blank were mostly more negative than the measured ones. This layer's mean shift is negative from the blank and positive from the stack with no layer, so the calculation doesn't show which way it moves a threshold.", "threshold_shift_of_all_cells_V": {"mean": -0.075, "standard_error": 0.065, "cells": 125, "mean_from_the_stack_with_no_layer": 0.199}, "r2SCAN": {"vacuum_step_hafnia_less_silica_eV": -2.321, "slab_gap_eV": 3.952, "highest_filled_state_shares": {"Si": 0.03, "O": 0.96, "Hf": 0.0, "Zr": 0.01}, "lowest_empty_state_shares": {"Si": 0.0, "O": 0.39, "Hf": 0.61, "Zr": 0.0}, "threshold_shift_V": 1.074, "largest_force_left_eV_per_angstrom": 0.088, "dopants": {"Zr": {"effective_coordination_number": 4.76, "oxygen_bond_angstrom": 2.05, "share_of_its_oxygens_on_Si": 0.27, "share_of_its_oxygens_on_Hf": 0.73}}, "Si_O_Si_bridges": 41, "oxygens_on_one_Si": 14, "O_O_bonds": 0}, "structure_from_the_learned_potentials": {"cell_angstrom": [10.5, 10.5, 29.0], "elements": "Si O O O O O O Si O Si O O Si O Si Si O O O O O O O Si O Si Si Si O Si O O Si O Si O O O Si Si O O O O O O Si Si O O O O O O Si Si O O O O O Si Si O O O O Si O Si O Si Hf O O Hf O O Hf Hf Hf O O Hf O O Hf O O O O O O Hf Hf O O Hf O O O O O O O O Hf O O Hf O O Hf Hf O O Hf O O O O O O Hf O Hf O O O Hf O O O Hf Hf Hf Hf O O O O O Hf Hf O O O Zr Zr O O Zr Zr Zr O O O Zr O Zr O O O O Zr O O O", "tags": "111010101010111010011001010101100011111010010110000111001101001101000001211112221112221121212212111211121112221221221211222121111212212121212222111111111111111111111111", "positions_angstrom": [[7.424, 3.597, 14.349], [8.908, 0.375, 13.209], [10.045, 4.184, 11.114], [4.388, 4.452, 6.03], [1.715, 6.49, 11.407], [7.135, 4.186, 5.963], [3.482, 1.953, 9.479], [8.097, 5.47, 6.338], [9.93, 0.489, 19.734], [2.338, 1.19, 5.774], [6.207, 1.377, 9.761], [5.652, 2.505, 7.407], [5.35, 7.437, 9.6], [6.733, 6.59, 9.871], [8.532, 4.486, 11.59], [0.326, 8.301, 8.399], [7.776, 9.631, 10.61], [5.387, 7.601, 8.007], [7.51, 8.94, 6.941], [3.178, 0.743, 12.051], [2.105, 3.724, 11.488], [2.685, 3.723, 7.742], [7.8, 0.941, 7.531], [0.729, 3.068, 10.994], [9.202, 10.196, 5.385], [6.523, 9.37, 11.572], [0.176, 9.542, 5.717], [2.492, 7.618, 10.573], [9.549, 5.746, 5.637], [10.288, 0.473, 12.391], [8.224, 5.987, 12.071], [5.148, 8.707, 5.745], [6.307, 1.23, 8.179], [0.181, 9.492, 7.331], [8.394, 7.378, 12.851], [10.22, 10.406, 10.861], [9.53, 8.274, 9.335], [3.854, 6.914, 9.978], [7.286, 5.26, 9.072], [5.132, 10.328, 6.002], [6.208, 4.631, 14.679], [1.743, 5.409, 5.802], [5.978, 4.854, 8.244], [9.519, 8.186, 12.003], [0.517, 6.892, 7.609], [0.974, 10.114, 13.107], [4.102, 10.456, 15.214], [0.481, 6.482, 6.035], [0.49, 7.967, 5.249], [2.345, 2.781, 5.316], [3.814, 0.568, 5.456], [3.163, 9.611, 14.184], [1.634, 8.35, 9.389], [8.646, 3.649, 15.417], [2.765, 4.144, 6.172], [6.256, 7.944, 6.677], [7.661, 4.221, 10.249], [2.85, 8.722, 11.701], [8.501, 5.274, 7.913], [0.273, 2.033, 12.241], [6.557, 0.323, 5.339], [7.849, 10.387, 6.27], [2.551, 9.937, 12.699], [5.43, 8.743, 10.572], [1.267, 0.123, 5.144], [0.939, 2.517, 9.481], [5.297, 0.058, 7.627], [2.272, 2.344, 8.487], [1.971, 1.234, 7.358], [5.749, 4.013, 6.853], [7.004, 6.656, 6.058], [9.278, 9.104, 10.681], [9.973, 2.217, 23.42], [2.34, 2.221, 18.285], [7.303, 5.272, 18.236], [0.481, 5.832, 19.759], [0.839, 7.902, 15.438], [3.575, 3.965, 23.847], [2.132, 7.464, 22.325], [4.723, 5.714, 23.413], [3.002, 7.457, 18.334], [3.526, 7.312, 16.461], [6.774, 7.397, 19.888], [9.971, 5.716, 23.429], [5.973, 5.715, 21.828], [6.015, 0.464, 23.794], [0.617, 2.247, 19.563], [1.895, 4.003, 20.158], [8.823, 7.467, 23.856], [1.819, 7.504, 20.194], [8.826, 0.473, 23.855], [10.039, 9.572, 17.495], [8.824, 3.964, 23.85], [4.722, 9.211, 23.419], [0.339, 9.196, 19.648], [0.722, 9.209, 21.844], [4.211, 8.921, 19.088], [8.97, 3.951, 17.526], [0.373, 4.265, 16.374], [0.766, 3.967, 23.793], [4.814, 3.629, 19.364], [5.604, 9.916, 15.225], [7.367, 9.302, 18.186], [3.25, 9.213, 22.031], [9.94, 4.138, 19.352], [0.702, 1.094, 15.447], [3.186, 0.303, 18.564], [8.502, 2.217, 22.031], [0.766, 0.466, 23.793], [7.388, 7.466, 22.322], [0.415, 5.085, 13.826], [3.574, 7.464, 23.846], [9.973, 9.215, 23.431], [5.986, 5.437, 19.728], [8.501, 9.218, 22.044], [3.247, 5.714, 22.03], [4.824, 6.088, 15.67], [0.729, 2.215, 21.838], [1.786, 9.193, 18.179], [4.228, 6.001, 18.965], [0.721, 5.719, 21.842], [3.253, 2.213, 22.037], [6.016, 3.971, 23.794], [3.148, 4.17, 18.349], [3.575, 0.462, 23.85], [6.057, 9.39, 19.679], [9.757, 7.468, 19.51], [9.332, 6.117, 17.106], [7.516, 2.416, 18.05], [7.389, 0.467, 22.327], [4.102, 4.429, 16.549], [8.5, 5.717, 22.041], [6.014, 7.461, 23.79], [7.164, 0.306, 14.281], [7.386, 3.967, 22.322], [10.317, 6.255, 15.358], [4.721, 2.214, 23.426], [3.169, 10.297, 16.575], [5.975, 2.221, 21.843], [3.839, 5.565, 13.933], [0.765, 7.466, 23.803], [5.976, 9.21, 21.837], [2.137, 3.964, 22.321], [2.138, 0.463, 22.323], [5.991, 0.184, 12.343], [8.098, 3.584, 12.866], [7.222, 3.944, 20.334], [0.539, 3.002, 14.878], [1.056, 9.739, 16.129], [6.584, 2.199, 14.425], [4.806, 3.127, 12.372], [8.62, 0.544, 17.824], [7.798, 7.253, 17.805], [2.161, 5.168, 12.813], [7.242, 0.482, 20.231], [1.948, 0.443, 20.163], [8.795, 7.075, 14.378], [6.31, 2.259, 19.652], [7.049, 8.358, 12.803], [4.646, 1.654, 11.058], [8.207, 0.416, 15.938], [10.026, 2.149, 17.815], [5.034, 0.76, 19.022], [6.407, 7.068, 16.486], [4.437, 3.308, 14.275], [4.076, 1.536, 14.994], [2.34, 3.399, 14.223], [1.753, 5.77, 18.195]]}, "structure_after_r2SCAN": {"cell_angstrom": [10.5, 10.5, 29.0], "elements": "Si O O O O O O Si O Si O O Si O Si Si O O O O O O O Si O Si Si Si O Si O O Si O Si O O O Si Si O O O O O O Si Si O O O O O O Si Si O O O O O Si Si O O O O Si O Si O Si Hf O O Hf O O Hf Hf Hf O O Hf O O Hf O O O O O O Hf Hf O O Hf O O O O O O O O Hf O O Hf O O Hf Hf O O Hf O O O O O O Hf O Hf O O O Hf O O O Hf Hf Hf Hf O O O O O Hf Hf O O O Zr Zr O O Zr Zr Zr O O O Zr O Zr O O O O Zr O O O", "tags": "111010101010111010011001010101100011111010010110000111001101001101000001211112221112221121212212111211121112221221221211222121111212212121212222111111111111111111111111", "positions_angstrom": [[7.683, 3.675, 14.237], [9.017, 0.472, 13.087], [10.177, 4.27, 10.995], [4.388, 4.452, 6.03], [1.778, 6.567, 11.416], [7.135, 4.186, 5.963], [3.508, 1.962, 9.451], [8.097, 5.47, 6.338], [10.233, 0.555, 19.527], [2.338, 1.19, 5.774], [6.247, 1.387, 9.76], [5.652, 2.505, 7.407], [5.39, 7.446, 9.597], [6.753, 6.582, 9.868], [8.674, 4.558, 11.49], [0.326, 8.301, 8.399], [7.849, 9.729, 10.594], [5.387, 7.601, 8.007], [7.51, 8.94, 6.941], [3.238, 0.842, 12.022], [2.251, 3.768, 11.351], [2.685, 3.723, 7.742], [7.8, 0.941, 7.531], [0.837, 3.142, 10.938], [9.202, 10.196, 5.385], [6.603, 9.402, 11.544], [0.176, 9.542, 5.717], [2.531, 7.667, 10.53], [9.549, 5.746, 5.637], [10.408, 0.559, 12.303], [8.393, 6.062, 11.974], [5.148, 8.707, 5.745], [6.307, 1.23, 8.179], [0.181, 9.492, 7.331], [8.555, 7.437, 12.783], [10.317, 10.499, 10.773], [9.538, 8.298, 9.336], [3.895, 6.933, 9.984], [7.295, 5.261, 9.058], [5.132, 10.328, 6.002], [6.503, 4.749, 14.528], [1.743, 5.409, 5.802], [5.978, 4.854, 8.244], [9.641, 8.31, 11.963], [0.517, 6.892, 7.609], [1.062, 10.16, 13.026], [4.323, 10.491, 15.022], [0.481, 6.482, 6.035], [0.49, 7.967, 5.249], [2.345, 2.781, 5.316], [3.814, 0.568, 5.456], [3.269, 9.655, 14.084], [1.653, 8.372, 9.356], [8.923, 3.72, 15.273], [2.765, 4.144, 6.172], [6.256, 7.944, 6.677], [7.725, 4.235, 10.225], [2.935, 8.815, 11.594], [8.501, 5.274, 7.913], [0.423, 2.123, 12.218], [6.557, 0.323, 5.339], [7.849, 10.387, 6.27], [2.636, 10.003, 12.608], [5.517, 8.753, 10.558], [1.267, 0.123, 5.144], [0.95, 2.501, 9.461], [5.297, 0.058, 7.627], [2.272, 2.344, 8.487], [1.971, 1.234, 7.358], [5.749, 4.013, 6.853], [7.004, 6.656, 6.058], [9.35, 9.206, 10.64], [10.253, 2.298, 23.178], [2.65, 2.306, 18.076], [7.598, 5.35, 18.013], [0.772, 5.913, 19.506], [1.13, 7.906, 15.286], [3.855, 4.047, 23.605], [2.412, 7.546, 22.083], [5.003, 5.795, 23.171], [3.298, 7.546, 18.108], [3.86, 7.455, 16.257], [7.06, 7.475, 19.662], [10.251, 5.798, 23.187], [6.253, 5.796, 21.586], [6.295, 0.545, 23.552], [0.92, 2.322, 19.331], [2.202, 4.104, 19.923], [9.103, 7.549, 23.614], [2.1, 7.578, 19.962], [9.106, 0.554, 23.613], [10.319, 9.627, 17.276], [9.104, 4.046, 23.608], [5.002, 9.293, 23.177], [0.629, 9.269, 19.418], [1.002, 9.291, 21.602], [4.491, 9.005, 18.895], [9.259, 4.017, 17.353], [0.662, 4.302, 16.205], [1.046, 4.049, 23.551], [5.112, 3.715, 19.106], [5.794, 9.886, 15.07], [7.677, 9.368, 17.984], [3.53, 9.294, 21.789], [10.244, 4.198, 19.173], [0.963, 1.147, 15.288], [3.486, 0.381, 18.36], [8.782, 2.299, 21.789], [1.046, 0.548, 23.551], [7.668, 7.548, 22.08], [0.688, 5.099, 13.672], [3.855, 7.546, 23.604], [10.254, 9.297, 23.188], [6.277, 5.519, 19.486], [8.781, 9.3, 21.802], [3.527, 5.796, 21.788], [5.141, 6.22, 15.456], [1.009, 2.297, 21.596], [2.073, 9.272, 17.957], [4.516, 6.084, 18.736], [1.001, 5.801, 21.6], [3.534, 2.295, 21.795], [6.296, 4.053, 23.552], [3.44, 4.26, 18.116], [3.855, 0.544, 23.608], [6.347, 9.473, 19.44], [10.042, 7.549, 19.298], [9.68, 6.164, 16.977], [7.812, 2.488, 17.834], [7.669, 0.549, 22.085], [4.392, 4.527, 16.315], [8.78, 5.799, 21.798], [6.295, 7.542, 23.547], [7.312, 0.391, 14.162], [7.666, 4.049, 22.08], [10.602, 6.278, 15.191], [5.002, 2.296, 23.184], [3.428, 10.412, 16.398], [6.256, 2.302, 21.601], [4.125, 5.69, 13.765], [1.045, 7.548, 23.561], [6.256, 9.292, 21.594], [2.417, 4.046, 22.079], [2.418, 0.545, 22.081], [6.056, 0.214, 12.31], [8.319, 3.626, 12.755], [7.508, 4.022, 20.099], [0.826, 3.042, 14.7], [1.362, 9.78, 15.904], [6.8, 2.306, 14.348], [4.937, 3.268, 12.267], [8.921, 0.604, 17.636], [8.13, 7.337, 17.606], [2.45, 5.207, 12.68], [7.534, 0.567, 19.993], [2.244, 0.521, 19.945], [9.034, 7.108, 14.283], [6.595, 2.342, 19.412], [7.18, 8.382, 12.755], [4.698, 1.744, 11.012], [8.394, 0.47, 15.784], [10.318, 2.214, 17.622], [5.344, 0.828, 18.767], [6.738, 7.166, 16.294], [4.722, 3.396, 14.197], [4.351, 1.552, 14.731], [2.636, 3.484, 14.114], [2.052, 5.862, 17.948]]}, "run_times": ["melt and quench of 2 cells with the learned potential PET-MAD, 64 runs (168 atoms): 2,068 to 5,684 s each on 4 vCPUs (AMD EPYC, Intel Xeon).", "r²SCAN relaxation, 127 runs (168 atoms): 86 to 1,013 s each on 16 vCPUs (AMD EPYC, Intel Xeon).", "HSE06 single point, 4 runs (168 atoms): 453 to 601 s each on 16 vCPUs (AMD EPYC)."]}